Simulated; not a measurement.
{"formula": "MgPd5Au2", "space_group": "I4/mmm", "property": "relaxed structure and formation energy", "method": {"name": "r²SCAN", "program": "dft", "known_error": "On alloys and other crystals with few anions or none in our tests, it missed measured formation enthalpies by 0.05 eV per atom and volumes by 1.5% on average. Its competing phases and elements may have used any of our builds. Put on one zero, their energies agreed within 0.13 meV per atom in nine of ten, but about one magnetic run in fifty ended in another state."}, "notes": ["A learned potential took the relaxation's first steps, and DFT finished it. No distortion of lower symmetry was looked for, except any that an order of spins or orbitals brings, so the crystal may be unstable against one.", "The values with spin–orbit coupling rest on a further run, with no atom moved. All the others leave it out.", "The hull is built from a list of measured and predicted phases of these elements, in the same method. Most of those were relaxed by a learned potential and then loosely by DFT, which in a few left the potential's cell as it was.", "In our tests the cohesive energies of 22 transition metals missed by 0.4 eV per atom on average, and a compound carries its elements' errors in proportion.", "The states at the Fermi level are averaged over about 0.1 eV.", "A label such as Pd1 counts that element's sites, in the structure's order.", "The formation energy is relative to hcp Mg, fcc Pd (ferromagnetic in r²SCAN, unlike the real metal; the moments lower that metal by about 10 meV per Pd atom) and fcc Au."], "values": {"formation_energy_eV_per_atom": -0.32, "energy_above_hull_meV_per_atom": 0, "cohesive_energy_eV_per_atom": 3.95, "band_gap_eV": 0.0, "states_at_fermi_level_per_eV_per_atom": 0.55, "unenhanced_sommerfeld_coefficient_mJ_per_K2_per_mol_of_atoms": 1.3, "density_g_per_cm3": 12.62, "volume_Å3_per_atom": 15.63, "magnetic_order": "none", "formation_energy_with_spin_orbit_eV_per_atom": -0.326, "band_gap_with_spin_orbit_eV": 0.0, "states_at_fermi_level_with_spin_orbit_per_eV_per_atom": 0.54, "dimensions_of_bonding": 3, "is_polar": false, "nearest_neighbours_Å": {"Mg–Pd": 2.8, "Pd–Au": 2.8, "Pd–Pd": 2.8}, "neighbours": {"Mg": "8 Pd at 2.80 Å and 4 Au at 2.81 Å [cuboctahedron]", "Pd1": "8 Pd at 2.80 Å and 4 Au at 2.81 Å [cuboctahedron]", "Pd2": "2 Mg at 2.80 Å, 4 Au at 2.80 Å and 6 Pd (2 at 2.80 and 4 at 2.81 Å) [cuboctahedron]", "Au": "10 Pd (8 at 2.80 and 2 at 2.81 Å) and 2 Mg at 2.81 Å [cuboctahedron]"}, "shortest_distances_of_other_pairs_Å": {"Au–Au": 3.95}, "lowest_mixture_of_other_formulas": [{"formula": "MgPd6Au2", "space_group": "P4_2/mnm", "share_of_atoms": 0.75, "formation_energy_eV_per_atom": -0.287, "structure_is_from": "Alexandria"}, {"formula": "MgPd3Au2", "space_group": "Cmmm", "share_of_atoms": 0.25, "formation_energy_eV_per_atom": -0.414, "structure_is_by_analogy": true}], "energy_above_that_mixture_meV_per_atom": -1}, "structure": {"cell": {"a": 5.623, "c": 7.91}, "sites": [["Mg", "2a", 0, 0, 0], ["Pd", "2b", 0, 0, 0.5], ["Pd", "8f", 0.25, 0.25, 0.25], ["Au", "4c", 0, 0.5, 0]], "relaxed_in": "r²SCAN", "before_relaxation": {"source": "a calculated one from the Alexandria database", "space_group": "I4/mmm", "cell": {"a": 5.707, "c": 7.919}, "sites": [["Mg", "2a", 0, 0, 0], ["Pd", "2b", 0, 0, 0.5], ["Pd", "8f", 0.25, 0.25, 0.25], ["Au", "4c", 0, 0.5, 0]]}}, "notes_on_the_results": {"notes": ["Another structure of this formula, one from OQMD in space group Pbam, lies 1 meV per atom above the crystal, which counts as a tie, and has nearly the same volume.", "No lower state came from starting with parallel spins."]}, "run_times": {"relaxation_and_ground_state": ["The learned potential PET-MAD, first guess at the structure, which DFT may not use (8 atoms): 8 s on 4 vCPUs (Intel Xeon).", "r²SCAN single point, 5 runs (8 atoms): from 6 s (7×7×7 k-mesh, light settings) to 14 s (7×7×7 k-mesh, spin-polarised, light settings) on 4 vCPUs (AMD EPYC), summing to 48 s.", "r²SCAN relaxation (8 atoms, 7×7×7 k-mesh, 6 steps): 15 s on 4 vCPUs (AMD EPYC).", "r²SCAN relaxation (8 atoms, 9×9×9 k-mesh, 5 steps): 9 s on 16 vCPUs (AMD EPYC).", "r²SCAN single point with band energies (8 atoms, 7×7×7 k-mesh, bands at 163 k-points): 21 s on 4 vCPUs (AMD EPYC).", "r²SCAN single point with density of states (8 atoms, 5×5×5 k-mesh, 10×10×10 k-mesh for the density of states): 15 s on 4 vCPUs (AMD EPYC).", "r²SCAN+SOC single point with density of states (8 atoms, 5×5×5 k-mesh, 10×10×10 k-mesh for the density of states): 15 s on 16 vCPUs (AMD EPYC).", "Together these used 14 vCPU-minutes."]}}